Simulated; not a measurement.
{"formula": "CoAlCr4S8", "space_group": "F-43m", "property": "electric field gradients and quadrupole couplings", "method": {"name": "r²SCAN", "program": "dft", "known_error": "In our tests on 74 crystals, none a known magnet or with a U, 83 quadrupole couplings lay typically 10% from the measured ones, but small ones can be far off, and in four salts with nearly degenerate d orbitals Fe's Mössbauer splittings were mostly 1.6 to 3 times too large."}, "notes": ["The gradients are for atoms at rest. Vzz is the tensor's principal value of largest size. A coupling is the size of eQVzz/h, for the isotope's tabulated quadrupole moment Q (Stone, IAEA, INDC(NDS)-0833, 2021). A site's number counts its element's sites in the structure's order.", "The remaining notes are on the crystal's structure and ground state.", "r²SCAN's large moments can open a gap in a chalcogenide or pnictide of Fe, Co or Ni that is really a metal, as FeSe is, though a real gap may also be over twice as wide.", "r²SCAN can choose the wrong magnetic order, or give one to a crystal that really has none."], "caution": "The crystal's structure or ground state is in some doubt; see the notes after the results.", "structure": {"cell": {"a": 9.939}, "sites": [["Co", "4a", 0, 0, 0], ["Al", "4c", 0.25, 0.25, 0.25], ["Cr", "16e", 0.6282, 0.6282, 0.6282], ["S", "16e", 0.382, 0.382, 0.382], ["S", "16e", 0.8673, 0.8673, 0.8673]], "relaxed_in": "r²SCAN", "starting_structure": "a guess, made by putting other elements into another crystal's structure, and relaxing or resizing it with learned potentials"}, "values": {"sites": {"Co": {"Vzz_1e21_V_per_m2": -2.59, "asymmetry": 0.0, "isotope": "59Co", "quadrupole_coupling_size_MHz": 26.3, "highest_NQR_line_MHz": 5.65}, "Al": {"Vzz_1e21_V_per_m2": 0.23, "asymmetry": 0.0, "isotope": "27Al", "quadrupole_coupling_size_MHz": 0.81, "highest_NQR_line_MHz": 0.243}, "Cr": {"Vzz_1e21_V_per_m2": -0.71, "asymmetry": 0.01, "isotope": "53Cr", "quadrupole_coupling_size_MHz": 2.59, "highest_NQR_line_MHz": 1.3}, "S1": {"Vzz_1e21_V_per_m2": 5.04, "asymmetry": 0.0, "Vzz_axis": "along ⟨111⟩ (towards a neighbouring Al)", "isotope": "33S", "quadrupole_coupling_size_MHz": 8.46, "highest_NQR_line_MHz": 4.23}, "S2": {"Vzz_1e21_V_per_m2": 1.07, "asymmetry": 0.0, "isotope": "33S", "quadrupole_coupling_size_MHz": 1.79, "highest_NQR_line_MHz": 0.895}}}, "ground_state": {"method": "r²SCAN", "program": "dft", "energy_above_hull_meV_per_atom": 0, "magnetic_order": "antiferromagnetic"}, "notes_on_the_results": {"notes": ["By Löwdin's projections, S1's p orbital along the axis of Vzz holds 1.50 electrons, and the two across it 1.64 each on average; S2's p orbital along the axis of Vzz holds 1.59 electrons, and the two across it 1.58 each on average. These counts move charge from anions to cations, so they compare only between sites with like neighbours, and to about 0.03 electron. In our tests an imbalance of under 0.2 electron followed the gradient poorly.", "The gradients are those of the magnetic state, whose order, uneven filling of the orbitals or slight distortion can give a site a gradient or an asymmetry that the structure's symmetry forbids. Where it makes a site's atoms differ, the largest is given. Vzz runs from +0.74 to +1.07 at S2 and from −0.71 to −0.58 at Cr. An NQR line leaves out the hyperfine field of that order, which would split it.", "The remaining notes are on the crystal's structure and ground state.", "In its magnetic order, a distortion strains the crystal by up to 0.5% and shifts atoms by up to 0.06 Å, which is averaged out in the structure that is given."]}, "run_times": {"this_property": ["r²SCAN single point with electric field gradients (28 atoms, 108 k-points, spin-polarised): 32 s on 16 vCPUs (AMD EPYC).", "r²SCAN single point (28 atoms, 108 k-points, spin-polarised): 38 s on 16 vCPUs (AMD EPYC).", "Together these used 19 vCPU-minutes."]}}